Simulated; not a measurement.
{"formula": "Mg2SeS", "space_group": "P3m1", "property": "point defect", "of": {"defect": "Al on Mg's site", "site": ["Mg", "1b", "1/3", "2/3", 0.4769]}, "method": {"name": "HSE06 supercell at one k-point, with the atoms held where r²SCAN left them after a search in PBEsol, and corrected for its size", "program": "VASP 6.6.1, with our DFT code for the band gap and the permittivities, and pydefect 0.10.1 for the correction"}, "notes": ["Only the nearest neighbours are listed, so longer bonds may be left out.", "The remaining notes are on the crystal's structure and ground state.", "The gap in r²SCAN is typically 20 to 30% too narrow, by our tests."], "caution": "Some of these results are doubtful; see the notes after them.", "structure": {"cell": {"a": 4.123, "c": 6.64}, "sites": [["Mg", "1a", 0, 0, 0], ["Mg", "1b", "1/3", "2/3", 0.4769], ["Se", "1a", 0, 0, 0.6111], ["S", "1b", "1/3", "2/3", 0.1073]], "relaxed_in": "r²SCAN", "starting_structure": "a calculated one from the Open Quantum Materials Database"}, "values": {"host_band_gap_eV": 3.86, "stable_charges": [1, 0], "further_charges_may_be_stable": true, "transition_levels": [{"charges": "+1/0", "above_valence_band_eV": 3.77, "below_conduction_band_eV": 0.08, "kind": "shallow donor"}]}, "ground_state": {"method": "r²SCAN", "program": "our DFT code", "energy_above_hull_meV_per_atom": 21, "magnetic_order": "none"}, "notes_on_the_results": {"notes": ["Charges from +1 to −1 were calculated, in a supercell of 48 atoms whose images lie 10.6 Å apart. There, at one mean-value k-point, away from Γ, VASP relaxed 13 defect structures with PBEsol, and then, with r²SCAN, the best at each charge that the defect held. A relaxation stops, often at its first step in the second functional, once it is predicted to gain under 4 meV more in the first or 8 meV in the second, and that gain is counted. One that runs out of steps may have up to 50 meV left. The size correction (after Kumagai and Oba) uses a static permittivity of 6.4 to 7.0 by axis. Of two sites it is on the one that is lowest at a charge of +1, by 0.30 eV in PBEsol. Its other charges were started only there, and on another site its levels may differ.", "VASP then ran HSE06 on four of the defect's structures and on the perfect cell, with the atoms held. Those are the states that were stable in r²SCAN or might become so, and the hybrid hasn't tested any other charge. The valence-band top is the perfect cell's highest level, moved by r²SCAN's step from its k-point to the true top, and the gap of 3.9 eV is HSE06's by our DFT code.", "As the Fermi level rises through the gap, the defect's charge goes from +1 to 0. (+1/0) is shallow: no deeper state of its electron was found, and a hydrogen-like model with a calculated band mass of 0.26 free-electron masses binds it by roughly 0.081 eV. No negative state was found to be stable in the gap (but no starting structure put a second electron into the first one's distortion).", "Counting from the valence-band top, the study from r²SCAN's energies, in the same gap, has (+1/0) at 3.59 eV. That study's energy at a charge of 0 isn't plain r²SCAN's, whose self-interaction tends to spread a carrier. The trapped electron's energy is taken from its orbital, as calculated in the same structure without that carrier. Not all of that study's levels are settled.", "At a charge of +1, it has 1 S at 2.30 Å and 3 Se at 2.40 Å, where Mg had 1 S at 2.45 Å and 3 Se at 2.54 Å.", "A shallow level's depth isn't the hybrid's own, since the model takes its mass and permittivity from the study in r²SCAN. HSE06 often makes so wide a gap too narrow, by a few tenths of an eV or, in the widest, by over 2 eV, so levels may lie further from one edge or both than is given, and one just inside the true gap may be missed."], "on_the_method": {"known_error": "Twenty donors' levels were 0.13 eV from measured ones on average, but the eight deeper than 0.1 eV were 0.3 off and the worst 1.2."}}, "run_times": {"this_property": ["Our DFT code, r²SCAN single point (4 atoms, 144 k-points): 3 s on 4 vCPUs (AMD EPYC).", "Our DFT code, HSE06 single point with band energies (4 atoms, 75 k-points, bands at 1 k-point): 10 s on 16 vCPUs (AMD EPYC).", "Our DFT code, r²SCAN single point with band energies (4 atoms, 240 k-points, bands at 4 k-points): 6 s on 4 vCPUs (AMD EPYC).", "Our DFT code, r²SCAN DFPT Γ-point phonons, permittivity and Born charges with their ground state (4 atoms, 144 k-points, further k-points of its own for the field's response): 18 s on 4 vCPUs (AMD EPYC).", "pydefect, finite-size charge corrections, 17 runs: 2 to 4 s each on 4 vCPUs (AMD EPYC), summing to 44 s.", "Its runs, timed or not, include those on the perfect crystal, and the semilocal search for the defect's structures."]}}